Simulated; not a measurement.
{"formula": "Fe2GeO4", "space_group": "I4_1/a", "property": "phonon spectrum", "method": {"name": "harmonic phonons by finite displacements in r²SCAN+U", "program": "The DFT code for the forces and phonopy 4.13 for the interpolation, with our own scripts for the force constants and sums", "known_error": "In our tests of r²SCAN on magnetic insulators, mostly with a U, the highest optical frequency at Γ, without any longitudinal shift, was typically 1% from the measured one and at worst 35% (17 crystals), and the entropy, which lacks the spins' part, up to 22% too low (4)."}, "notes": ["The force constants are from frozen waves at 6 distinct wavevectors, on a superlattice that is at least 11 Å across.", "Its magnetic state has less symmetry than its space group, as has any distortion that comes with it, which can split modes, and where it makes two kinds of one named point, the softer is listed.", "The LO–TO splitting is from Born charges and ε∞ found by perturbation theory with PBEsol+U, on the crystal as relaxed in PBEsol+U, with a U of 3.5 eV on Fe, so the longitudinal modes and the highest frequency are less sure than the rest.", "The optical frequencies at Γ are without the shift of the longitudinal modes.", "The sums over the modes are given whether or not the crystal survives to each temperature, and leave out anharmonicity, thermal expansion and the spins' part.", "An instability between the calculated wavevectors could be missed, as could a weak one to a uniform strain.", "The Debye temperature is that of a Debye spectrum with the same mean frequency, and can lie far from the usual one, which rests on the sound waves.", "The dispersion's lines are in the reciprocal axes of the conventional cell, and run from Γ up to the wave that doubles the primitive cell. A point with * is interpolated, which is least sure for the lowest branches, and can make a real mode imaginary. At ζ = 0 the longitudinal modes have their shift for that direction. The moments make some equivalent directions unlike. Each line is only one of those, and its indices don't say which.", "Wavevectors q are in the reciprocal axes of the conventional cell.", "The remaining notes are on the crystal's structure and ground state.", "In our tests on oxides, the gap in r²SCAN with a U missed measured ones by 0.5 eV on average, and was about as often too wide as too narrow.", "r²SCAN+U can choose the wrong magnetic order, or give one to a crystal that really has none.", "With a U, an order of the d orbitals can distort a crystal far more than it really does."], "caution": "Some of these results are doubtful; see the notes after them.", "structure": {"origin_choice": 2, "cell": {"a": 5.953, "c": 8.469}, "sites": [["Fe", "8c", 0, 0, 0], ["Ge", "4b", 0, 0.25, 0.625], ["O", "16f", 0.0054, 0.0062, 0.7463]], "relaxed_in": "r²SCAN+U (U = 2.5 eV on Fe)", "starting_structure": "a measured one from the Crystallography Open Database"}, "values": {"has_imaginary_modes": false, "highest_frequency_cm-1": 755, "optical_frequencies_at_gamma_cm-1": [147, 148, 148, 167, 174, 177, 199, 202, 203, 209, 212, 216, 236, 264, 291, 296, 296, 296, 299, 300, 353, 356, 364, 375, 377, 380, 457, 461, 465, 465, 469, 640, 642, 650, 657, 661, 662, 720, 739], "highest_longitudinal_frequency_at_gamma_cm-1": 745, "frequencies_at_zone_boundary_cm-1": {"q = (1/2, 0, 1/2)": [103, 108, 111, 114, 142, 154, 158, 172, 188, 189, 199, 228, 233, 235, 242, 276, 281, 284, 299, 302, 323, 323, 325, 330, 351, 354, 373, 375, 439, 446, 463, 468, 469, 474, 643, 648, 657, 659, 685, 705, 734, 754], "q = (0, 0, 1)": [116, 118, 124, 132, 156, 160, 176, 177, 183, 184, 206, 208, 227, 232, 260, 261, 276, 279, 280, 282, 306, 308, 342, 344, 377, 377, 404, 406, 424, 425, 455, 457, 471, 477, 633, 634, 661, 664, 716, 718, 728, 730], "q = (1/2, 1/2, 0)": [119, 121, 132, 137, 157, 158, 176, 180, 182, 185, 207, 209, 235, 236, 253, 255, 262, 268, 283, 283, 321, 324, 349, 350, 369, 370, 410, 411, 416, 417, 456, 459, 473, 476, 638, 641, 663, 663, 714, 716, 729, 731]}, "dispersion_cm-1": {"(ζ, 0, 0)": {"ζ = 0": [0, 0, 0, 147, 148, 148, 167, 175, 177, 199, 202, 203, 209, 212, 216, 236, 264, 291, 296, 296, 299, 300, 332, 353, 356, 364, 376, 380, 441, 457, 461, 465, 465, 469, 640, 643, 650, 657, 662, 720, 739, 745], "ζ = 1/2*": [95, 101, 131, 140, 153, 155, 160, 168, 177, 178, 186, 211, 234, 252, 259, 264, 276, 278, 296, 300, 306, 318, 327, 343, 353, 362, 373, 393, 440, 445, 460, 465, 467, 471, 641, 646, 652, 663, 684, 717, 730, 750], "ζ = 1": [116, 118, 124, 132, 156, 160, 176, 177, 183, 184, 206, 208, 227, 232, 260, 261, 276, 279, 280, 282, 306, 308, 342, 344, 377, 377, 404, 406, 424, 425, 455, 457, 471, 477, 633, 634, 661, 664, 716, 718, 728, 730]}, "(ζ, ζ, 0)": {"ζ = 0": [0, 0, 0, 147, 148, 148, 167, 175, 177, 199, 202, 203, 209, 212, 216, 236, 264, 291, 296, 296, 299, 300, 332, 353, 357, 364, 375, 380, 441, 457, 461, 465, 465, 469, 640, 642, 650, 658, 662, 720, 739, 744], "ζ = 1/4*": [67, 70, 134, 148, 149, 153, 160, 164, 172, 182, 198, 201, 205, 237, 248, 278, 283, 290, 291, 292, 298, 306, 337, 357, 357, 362, 368, 379, 446, 448, 450, 464, 465, 476, 639, 647, 659, 661, 674, 720, 731, 746], "ζ = 1/2": [120, 121, 131, 134, 158, 158, 177, 180, 182, 186, 206, 210, 228, 236, 251, 255, 267, 270, 281, 283, 320, 324, 348, 349, 368, 370, 410, 411, 418, 418, 456, 458, 472, 476, 640, 641, 662, 662, 715, 717, 729, 730]}, "(0, 0, ζ)": {"ζ = 0": [0, 0, 0, 147, 148, 148, 167, 174, 177, 199, 202, 203, 209, 212, 216, 236, 264, 296, 296, 297, 299, 300, 332, 353, 356, 364, 375, 377, 440, 457, 461, 465, 468, 469, 639, 642, 650, 657, 661, 720, 739, 742], "ζ = 1/2*": [64, 66, 129, 150, 151, 155, 161, 161, 167, 183, 199, 200, 204, 248, 265, 270, 275, 288, 292, 295, 295, 300, 337, 347, 348, 367, 369, 384, 442, 444, 457, 466, 471, 476, 637, 639, 659, 662, 676, 721, 728, 747], "ζ = 1": [116, 118, 124, 132, 156, 160, 176, 177, 183, 184, 206, 208, 227, 232, 260, 261, 276, 279, 280, 282, 306, 308, 342, 344, 377, 377, 404, 406, 424, 425, 455, 457, 471, 477, 633, 634, 661, 664, 716, 718, 728, 730]}}, "density_of_states": {"bin_width_cm-1": 40, "percent_of_modes": [0, 1, 3, 11, 10, 6, 10, 10, 8, 6, 4, 12, 0, 0, 0, 1, 9, 4, 5]}, "mean_frequency_cm-1": 357, "mean_frequency_by_element_cm-1": {"Fe": 210, "Ge": 292, "O": 448}, "debye_temperature_of_the_mean_frequency_K": 686, "widest_gap_cm-1": 156, "branch_groups": [{"branches": 34, "range_cm-1": [0, 477], "kinetic_energy_percent": {"O": 50, "Fe": 35, "Ge": 15}}, {"branches": 8, "range_cm-1": [633, 755], "kinetic_energy_percent": {"O": 88, "Ge": 12}}], "zero_point_energy_meV_per_atom": 66.5, "vibrational_free_energy_meV_per_atom": {"50 K": 66, "100 K": 65, "200 K": 57, "298 K": 42, "600 K": -41, "1000 K": -207}, "vibrational_entropy_J_per_K_mol_atoms": {"50 K": 0.7, "100 K": 3.8, "200 K": 11.6, "298 K": 18.5, "600 K": 33.5, "1000 K": 45.7}, "isochoric_heat_capacity_J_per_K_mol_atoms": {"50 K": 2.0, "100 K": 7.4, "200 K": 15.2, "298 K": 19.2, "600 K": 23.2, "1000 K": 24.3}, "isochoric_specific_heat_at_298_K_J_per_g_K": 0.54, "mean_on_site_force_constant_N_per_m": {"Fe": 167, "Ge": 514, "O": 218}, "rms_displacement_along_one_axis_at_298_K_Å": {"Fe": 0.071, "Ge": 0.061, "O": 0.076}, "rms_displacement_along_one_axis_at_0_K_Å": {"Fe": 0.041, "Ge": 0.034, "O": 0.054}, "rms_displacement_by_axis_at_298_K_Å": {"Fe": {"c": 0.073, "perpendicular to c": 0.071}, "Ge": {"c": 0.061, "perpendicular to c": 0.06}, "O": {"c": 0.078, "perpendicular to c": 0.076}}}, "measured": ["The measured highest Raman-active phonon that isn't an LO mode is 756 cm⁻¹, by Raman spectroscopy, on a single crystal (quoted by Ambrosetti and Bini, Molecules, 2022).", "A measured frequency includes anharmonicity, which a harmonic one leaves out, and a mode that the measurement doesn't see can lie higher.", "Measured on Fe2GeO4 (Fd-3m): highest zone-centre phonon 756 cm⁻¹ (Raman)."], "ground_state": {"method": "r²SCAN+U", "program": "dft", "energy_above_hull_meV_per_atom": 0, "magnetic_order": "antiferromagnetic"}, "notes_on_the_results": {"notes": ["The zone's boundary is listed only where a wave doubles the cell. The softest mode there has 43% of its kinetic energy on Fe, 34% on Ge and 23% on O. Fe moves furthest.", "The forces are those of its calculated antiferromagnetic order at 0 K.", "Its d or f orbitals are ordered, and how its modes split depends on which of their states the search found.", "The remaining notes are on the crystal's structure and ground state.", "The crystal's structure is within 0.1 Å of space group Fd-3m.", "The crystal's relaxation began in space group Fd-3m with 14 atoms in the primitive cell, and didn't keep that symmetry.", "Learned potentials relaxed some other structures of this formula and put them higher, and DFT didn't calculate them, so one may still be lower.", "The lowest calculated mixture of competing phases rests on the fitted energy of Fe, with which that metal's compounds are usually off by 0.1 eV for each of its atoms, and seldom by over 0.3. Alloys and other metal-rich compounds of Fe are left out in r²SCAN+U, and one of them might lower the mixture."]}, "run_times": {"this_property": ["r²SCAN+U single point, 193 runs (spin-polarised): from 39 s (28 atoms, 96 k-points) to 5.9 min (56 atoms, 48 k-points) on 16 vCPUs (AMD EPYC), summing to 9.9 h.", "PBEsol+U single point, 2 runs (28 atoms, 32 k-points, spin-polarised): 22 to 35 s each on 4 vCPUs (AMD EPYC).", "PBEsol+U search for the lowest filling of the orbitals (28 atoms, 8 k-points, spin-polarised, light settings): 60 s on 4 vCPUs (AMD EPYC).", "PBEsol+U relaxation, 2 runs (28 atoms, spin-polarised): 30 s (32 k-points, 7 steps) and 46 s (150 k-points, 2 steps) on 16 vCPUs (AMD EPYC).", "PBEsol+U single point with band energies, 2 runs (28 atoms, 150 k-points, spin-polarised): 56 s (bands at 77 k-points) and 58 s (bands at 33 k-points) on 16 vCPUs (AMD EPYC).", "PBEsol+U DFPT permittivity and Born charges with their ground state (28 atoms, 72 k-points, 288-point k-mesh for the field's response in a reduced basis, spin-polarised): 8.3 min on 32 vCPUs (AMD EPYC).", "phonopy, phonon spectrum and thermal properties from given force constants (14 atoms): 7 s on 4 vCPUs (AMD EPYC).", "phonopy, phonon density of states from given force constants (14 atoms): 5 s on 4 vCPUs (AMD EPYC).", "phonopy, phonon dispersion from given force constants (14 atoms): 1 s on 4 vCPUs (AMD EPYC).", "Together these used 165 vCPU-hours."]}}